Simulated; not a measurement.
{"formula": "CsGaVF6", "space_group": "P312", "property": "magnetic ground state among collinear orders", "method": {"name": "r²SCAN+U (U = 1 eV on V)", "program": "dft", "known_error": "On oxides and halides with a U in our tests, it told rightly whether a magnet has a net moment or is an antiferromagnet in 158 of 184, missed measured ordered moments by 0.3 μB on average, and gave an order to 10 of 11 that really have none. Its competing phases and elements may have used any of our builds. Put on one zero, their energies agreed within 0.13 meV per atom in nine of ten, but about one magnetic run in fifty ended in another state."}, "notes": ["The moments are spins alone, and a site's is that within a sphere whose radius is about 0.4 of its atom's shortest bond.", "In our tests on five chlorides and bromides, the gap in r²SCAN with a U was up to 1.5 eV too narrow. We have tested no fluoride, whose gap may be several eV too narrow.", "The nearest spins form triangles, whose three spins can't all be opposed. So a non-collinear order, which this search leaves out, may be lower."], "caution": "Some of these results are doubtful; see the notes after them.", "values": {"magnetic_order": "antiferromagnetic", "kind_of_order_is_decided_in_this_method": false, "net_moment_μB_per_formula_unit": 0.0, "site_moments_μB": {"V": [2.29, -2.29]}, "list_of_orders": [{"order": "the ground state's order (spins opposed in 2/3 of the V–V pairs at 5.37 Å and none at 6.50 Å)", "energy_meV_per_magnetic_atom": -0.4}, {"order": "spins opposed in 2/3 of the V–V pairs at 5.37 Å and all at 6.50 Å", "energy_meV_per_magnetic_atom": -0.4}, {"order": "parallel spins", "energy_meV_per_magnetic_atom": 0}, {"order": "spins opposed in none of the V–V pairs at 5.37 Å and all at 6.50 Å", "energy_meV_per_magnetic_atom": 0.0}]}, "structure": {"cell": {"a": 5.374, "c": 6.5}, "sites": [["Cs", "1a", 0, 0, 0], ["Ga", "1d", "1/3", "2/3", 0.5], ["V", "1f", "2/3", "1/3", 0.5], ["F", "6l", 0.0262, 0.3895, 0.3357]], "relaxed_in": "r²SCAN+U (U = 1 eV on V)", "starting_structure": "a calculated one from the Alexandria database"}, "ground_state": {"method": "r²SCAN+U", "program": "dft", "energy_above_hull_meV_per_atom": 32}, "notes_on_the_results": {"notes": ["By their coarse meshes of k-points, the list's energies can be several meV off.", "The lowest orders that were compared lie within 1 meV per magnetic atom of each other, so in this method the crystal would order only below about 10 K, if at all, unless other pairs of spins couple more strongly.", "The magnetic order is undecided, since the lowest states are too close to rank with confidence. One of them has a net moment of 3.0 μB per formula unit, and the values are for another. Spins are opposed in 2/3 of the V–V pairs at 5.37 Å and in none at 6.50 Å. The spins form alternating (100) layers, 4.7 Å apart.", "This is the lowest state found from five collinear starts. The list's distances and energies, per V, are from rougher runs with fewer k-points, on the structure relaxed from parallel spins. With the full k-points, and relaxed only where that promised a gain, this state lies 0.4 meV per V below parallel spins. Relaxing this order promised next to no gain, so its structure is the one to which the parallel start relaxed. The gap depends on the order: in r²SCAN+U and on the same k-points, another state, with a net moment of 3.0 μB per formula unit, has a gap that is 0.06 eV narrower. The list leaves out the state without moments, which lies at +3404."]}}